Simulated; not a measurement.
{"formula": "NbN", "space_group": "Fm-3m", "property": "the elastic constants, and the bulk, shear and Young's moduli", "method": {"name": "small strains, starting from the crystal as relaxed in AM05", "program": "VASP 6.6.1", "run_in": "AM05", "as_run": ["VASP strained the relaxed crystal, in AM05."], "in_general": "The cell is strained slightly along each independent direction, its atoms are relaxed, and the elastic constants are read from the stresses, in the ground state's own method and magnetic order. The moduli are Hill's means for a dense polycrystal at 0 K. They say how a perfect crystal gives at first, and nothing of when it yields or breaks. Our DFT code, VASP or ABINIT gives the forces and stresses, and our own scripts fit the constants to them. Outside our DFT code they also relax the atoms, and they correct VASP's stress for its cutoff."}, "notes": ["VASP strained the relaxed crystal, in AM05."], "caution": "Some of these results are doubtful; see the notes after them.", "values": {"bulk_modulus_in_GPa": 338, "shear_modulus_in_GPa": 143, "Young's_modulus_in_GPa": 376}, "structure": {"cell": {"a": 4.373}, "sites": [["Nb", "4a", 0, 0, 0], ["N", "4b", 0.5, 0.5, 0.5]], "relaxed_in": "AM05", "starting_structure": "a measured one from the Crystallography Open Database"}, "notes_on_the_results": {"notes": ["Elastic constants in GPa (atoms relaxed under strains of about 2%): C₁₁ = 748, C₁₂ = 132, C₄₄ = 80.9.", "A polycrystal, by Hill's mean: bulk modulus 338 GPa, shear modulus 143 GPa, Young's modulus 376 GPa, Poisson's ratio 0.31. The crystal is so anisotropic that the mean is only a rough guide, since Reuss's and Voigt's bounds put the shear modulus between 115 and 172 GPa."]}, "run_times": {"this_calculation": ["The learned potential PET-OMat, finite-difference Hessian to precondition DFT's relaxation, 2 runs (2 atoms): 1 s each on 4 vCPUs (AMD EPYC).", "VASP, AM05 relaxation in a fixed cell for the elastic constants, 2 runs (2 atoms, 26×26×26 k-mesh, 1 step): 93 s to 1.7 min each on 16 vCPUs.", "Together these used 52 vCPU-minutes."]}}